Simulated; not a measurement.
{"formula": "NiGa2O4", "space_group": "Imma", "property": "altermagnetism and spin splitting", "method": {"name": "r²SCAN+U (U = 2.4 eV on Ni)", "program": "dft", "known_error": "Its classing of a given order agreed with a second analysis for all 137 antiferromagnets in our tests, so it is as sure as the calculated order and structure."}, "notes": ["These values belong to the calculated collinear order, which may well not be the real one, and another order would have others.", "The remaining notes are on the crystal's structure and ground state.", "In our tests on oxides of divalent Mn or Ni, the gap in r²SCAN with a U was mostly too narrow, by up to 1.8 eV.", "r²SCAN+U can choose the wrong magnetic order, or give one to a crystal that really has none."], "caution": "The crystal's structure or ground state is in some doubt; see the notes after the results.", "structure": {"cell": {"a": 5.79, "b": 5.909, "c": 8.256}, "sites": [["Ni", "4c", 0.25, 0.25, 0.25], ["Ga", "4a", 0, 0, 0], ["Ga", "4e", 0, 0.25, 0.6328], ["O", "8h", 0, 0.0066, 0.237], ["O", "8i", 0.2351, 0.25, 0.0005]], "relaxed_in": "r²SCAN+U (U = 2.4 eV on Ni)", "starting_structure": "a calculated one from the Materials Project"}, "values": {"is_altermagnet": false, "largest_spin_moment_within_a_sphere_μB": 1.69, "best_other_order_less_best_altermagnet_meV_per_magnetic_atom": -12}, "ground_state": {"method": "r²SCAN+U", "program": "dft", "energy_above_hull_meV_per_atom": 6, "magnetic_order": "antiferromagnetic"}, "notes_on_the_results": {"notes": ["In the calculated order, spins are parallel out to 2.90 Å, and opposed in all of the Ni–Ni pairs at 5.08 Å and in none at 5.79 Å. The real crystal's pattern can be another.", "It isn't an altermagnet, since a translation takes one spin's atoms to the other's, which makes the two spins' bands the same at every k-point. Of the orders that were searched, the best altermagnet lies 12 meV per Ni higher. That compares the best order of each sort on the structure and k-points of the search's rougher runs, and so leaves out what each gains by relaxing.", "The remaining notes are on the crystal's structure and ground state.", "The crystal lies 6 meV per atom above another structure of this formula, one from OQMD in space group P4_122."]}}